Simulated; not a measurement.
{"formula": "Cs2PmUSe4", "space_group": "P2/m", "property": "magnetic ground state among collinear orders", "method": {"name": "r²SCAN+rVV10", "program": "our DFT code", "known_error": "On compounds of Ce, Yb and the actinides in our tests, it told rightly whether a magnet has a net moment or is an antiferromagnet in 29 of 41, and gave moments to 30 of 43 that have no magnetic order. Its competing phases and elements may have used any of our builds. Put on one zero, their energies agreed within 0.13 meV per atom in nine of ten, but about one magnetic run in fifty ended in another state."}, "notes": ["The moments are spins alone, and a site's is that within a sphere whose radius is about 0.4 of its atom's shortest bond.", "The values with spin–orbit coupling rest on a further run, with no atom moved and the spins started along c. All the others leave it out. That run, and the one without it on the same k-points, are VASP's in r²SCAN, since our DFT code can't add it with our PAW files that hold 4f electrons in the core. VASP's hold them there too. A small change in an actinide's spin doesn't show that the coupling matters little.", "The polarisation is averaged over about 0.1 eV.", "Pm is calculated as trivalent, with its 4f electrons held in the core, so their moment and levels are left out. Its PAW file is pslibrary's, regenerated with an added f projector that was set by agreement with VASP.", "A partly filled 5f shell has several states in r²SCAN, and a calculation can end in one that is up to 0.1 eV per atom above the lowest, with another gap and another ranking of the magnetic orders.", "The moments on uranium are the spins alone, without the orbital moment, which opposes the spin and is usually as large or larger. The real moments on uranium, and their order, may be quite different, or they may vanish.", "The ground state's values with spin–orbit coupling are our DFT code's without it, plus the changes that VASP finds in r²SCAN, since our DFT code can't add it with our PAW files that hold 4f electrons in the core.", "r²SCAN+rVV10 can give a metal moments that are too large, or that the real one lacks, and can choose the wrong order."], "caution": "Some of these results are doubtful; see the notes after them.", "structure": {"cell": {"a": 7.495, "b": 4.325, "c": 8.711, "beta": 106.65}, "sites": [["Cs", "1a", 0, 0, 0], ["Cs", "1e", 0.5, 0.5, 0], ["Pm", "1f", 0, 0.5, 0.5], ["U", "1g", 0.5, 0, 0.5], ["Se", "2m", 0.2302, 0, 0.6914], ["Se", "2n", 0.2691, 0.5, 0.3087]], "relaxed_in": "r²SCAN+rVV10", "starting_structure": "a calculated one from the Alexandria database"}, "values": {"magnetic_order_without_4f_moments": "ferromagnetic", "kind_of_order_is_decided_in_this_method": false, "net_moment_without_4f_moments_μB_per_formula_unit": 3.0, "magnetisation_without_4f_moments_T": 0.13, "site_moments_without_4f_moments_μB": {"U": 2.66}, "spin_polarisation_at_fermi_level_percent_without_4f_moments": 98, "whole_band_gap_of_the_insulating_spin_eV": 2.39, "with_spin_orbit": {"sizes_of_spin_moments_without_4f_moments_μB": {"U": 2.53}, "net_spin_moment_without_4f_moments_μB_per_formula_unit": 2.9}, "without_it_on_the_same_k_points": {"sizes_of_spin_moments_without_4f_moments_μB": {"U": 2.63}, "net_spin_moment_without_4f_moments_μB_per_formula_unit": 3.0}, "list_of_orders_from_another_structure_or_filling": [{"order": "spins opposed in half of the U–U pairs at 4.33 Å, half at 7.50 Å and none at 8.70 Å", "energy_meV_per_magnetic_atom": -18.0}, {"order": "parallel spins", "energy_meV_per_magnetic_atom": 0}, {"order": "spins opposed in none of the U–U pairs at 4.33 Å, none at 7.50 Å and all at 8.70 Å", "energy_meV_per_magnetic_atom": 0.9}, {"order": "spins opposed in none of the U–U pairs at 4.33 Å, all at 7.50 Å and all at 8.70 Å", "energy_meV_per_magnetic_atom": 1.8}, {"order": "spins opposed in all of the U–U pairs at 4.33 Å, all at 7.50 Å and none at 8.70 Å", "energy_meV_per_magnetic_atom": 12.6}]}, "ground_state": {"method": "r²SCAN+rVV10", "program": "our DFT code", "energy_above_hull_meV_per_atom": 0}, "notes_on_the_results": {"notes": ["By their coarse meshes of k-points, the list's energies can be several meV off.", "The runs in the list of orders had another structure, spin state or filling of the orbitals than the ground state, so their energies don't measure the coupling of its spins.", "The magnetic order is undecided, since an order that lay near or below parallel spins in rougher runs has no final run on this structure. The values are for the lowest that has one.", "This is the lowest state found from ten collinear starts. The list's distances and energies, per U, are from rougher runs with fewer k-points, on the structure to which parallel spins first relaxed. With the two compared states relaxed and with the full k-points, the best other state of short period (spins opposed in none of the pairs at 4.33 Å, none at 7.50 Å and all at 8.70 Å) lies 28 meV per U higher. An order that turns over less often, as with two layers up and two down, or unevenly, as with one spin in four, lies closer to parallel spins, at +10.2 meV per U with the full k-points, but isn't counted as the best other state. The list leaves out further states, from +2.9 up.", "Parallel spins gain 27 meV per U in another structure, to which an opposed order led. Much of that gain may come from another filling of the f orbitals, and not from the atoms' moves.", "Another order, which lay 0.9 meV per U above parallel spins in the rougher runs, has no final run on this state's structure. So their lead may be smaller.", "It is a half-metal, with its gap in the minority spin. r²SCAN puts the filled 5f levels of uranium too high and the empty ones too low, which can close a gap, and then makes its magnetic order and spin polarisation unreliable.", "The ground state's bands, in r²SCAN+rVV10, touch or overlap only slightly, and that functional can close a real gap."]}}